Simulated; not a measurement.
{"formula": "Ag2ZnIn2S5", "space_group": "Cm", "property": "dielectric response", "method": {"name": "r²SCAN perturbation theory, at 0 K", "program": "dft"}, "notes": ["In our tests on crystals that have gaps under 1.5 eV and no Pb or Bi, the electronic permittivity was up to 40% off.", "The indices and the reflectance, at normal incidence, hold well below the gap and above the vibrations, and the polarisability is by Clausius and Mossotti's relation. A single permittivity is a mean over directions, and the single index and the reflectance follow from the mean electronic permittivity. The principal indices are listed lowest first, and the birefringence is their spread.", "Tensors have x along a and y in the plane of a and b, and a Born tensor is that of the atom at its site's listed position, with a row for each direction of the field. An element's sites are numbered in the structure's order.", "The listed frequencies are harmonic, at Γ and transverse, with each degenerate set given once. Stability away from Γ wasn't calculated.", "The static permittivity is for a cell that keeps its shape, so it leaves out any part from a piezoelectric strain.", "The remaining notes are on the crystal's structure and ground state.", "r²SCAN puts Cu's and Ag's filled d levels too high, so such a compound's gap is typically 0.6 to 1.1 eV too narrow, and can close."], "caution": "Some of these results are doubtful; see the notes after them.", "structure": {"cell": {"a": 20.972, "b": 3.984, "c": 5.849, "beta": 106.12}, "sites": [["Ag", "2a", 0, 0, 0], ["Ag", "2a", 0.2118, 0, 0.206], ["Zn", "2a", 0.4117, 0, 0.4127], ["In", "2a", 0.6032, 0, 0.6118], ["In", "2a", 0.8092, 0, 0.8003], ["S", "2a", 0.1066, 0, 0.8678], ["S", "2a", 0.3167, 0, 0.067], ["S", "2a", 0.5033, 0, 0.2746], ["S", "2a", 0.7061, 0, 0.4747], ["S", "2a", 0.903, 0, 0.6209]], "relaxed_in": "r²SCAN", "starting_structure": "a calculated one, made by putting other elements into a structure from the Materials Project or the Crystallography Open Database and relaxing it with the learned potential PET-OMat"}, "values": {"static_permittivity": 9.73, "electronic_permittivity": 6.49, "ionic_permittivity": 3.24, "refractive_index": 2.55, "principal_refractive_indices": [2.533, 2.549, 2.562], "birefringence": 0.029, "reflectance_below_the_gap": 0.19, "electronic_polarisability_Å3_per_formula_unit": 36.2, "static_permittivity_tensor": [[9.61, 0, 0.24], [0, 10.2, 0], [0.24, 0, 9.36]], "electronic_permittivity_tensor": [[6.5, 0, 0.02], [0, 6.41, 0], [0.02, 0, 6.56]], "born_charges_e": [{"site": "Ag1", "mean": 1.09, "tensor": [[1.03, 0, -0.02], [0, 1.09, 0], [-0.03, 0, 1.16]]}, {"site": "Ag2", "mean": 1.08, "tensor": [[1.03, 0, 0], [0, 1.04, 0], [-0.01, 0, 1.16]]}, {"site": "Zn", "mean": 2.14, "tensor": [[2.17, 0, -0.2], [0, 2.16, 0], [0.18, 0, 2.09]]}, {"site": "In1", "mean": 2.87, "tensor": [[3.07, 0, 0.1], [0, 3.06, 0], [0.13, 0, 2.49]]}, {"site": "In2", "mean": 2.89, "tensor": [[2.93, 0, 0.18], [0, 2.97, 0], [0.06, 0, 2.76]]}, {"site": "S1", "mean": -2.01, "tensor": [[-1.47, 0, 0.04], [0, -2.73, 0], [0.05, 0, -1.82]]}, {"site": "S2", "mean": -2.12, "tensor": [[-1.49, 0, -0.17], [0, -2.51, 0], [-0.31, 0, -2.37]]}, {"site": "S3", "mean": -1.91, "tensor": [[-2.4, 0, -0.16], [0, -1.46, 0], [-0.36, 0, -1.87]]}, {"site": "S4", "mean": -1.98, "tensor": [[-2.81, 0, -0.24], [0, -1.39, 0], [-0.13, 0, -1.74]]}, {"site": "S5", "mean": -2.05, "tensor": [[-2.06, 0, 0.48], [0, -2.22, 0], [0.42, 0, -1.86]]}], "infrared_active_frequencies_cm-1": [31, 37, 43, 52, 57, 60, 68, 73, 111, 119, 130, 152, 185, 195, 212, 224, 252, 259, 276, 286, 292, 293, 293, 302, 324, 333, 350], "permittivity_that_each_adds": [0.0, 0.03, 0.0, 0.01, 0.0, 0.0, 0.01, 0.0, 0.02, 0.05, 0.09, 0.0, 0.41, 0.23, 0.59, 0.23, 0.1, 0.32, 0.4, 0.05, 0.05, 0.23, 0.05, 0.1, 0.18, 0.08, 0.0], "other_optical_frequencies_cm-1": [], "highest_polar_longitudinal_frequency_cm-1": 354}, "ground_state": {"method": "r²SCAN", "program": "dft", "energy_above_hull_meV_per_atom": 21, "magnetic_order": "none"}, "notes_on_the_results": {"notes": ["The k-mesh may be coarse for the vibrations. It wasn't refined further, since a small error in their forces would change the static permittivity by under 4%.", "The least direct gap is only 0.61 eV in r²SCAN, whose gaps are usually too narrow, so the electronic permittivity and the figures that follow from it may be too large. In our tests r²SCAN's ε∞ was 7% above measurement in GaAs, but 29% in Cu₂O, whose band edge has d states.", "Of the 3.24 that the ions add to the mean permittivity, 0.59 comes from the vibration at 212 cm⁻¹ (kinetic energy 82% S), 0.41 from that at 185 cm⁻¹ (85% S and 13% Ag) and 0.40 from that at 276 cm⁻¹ (77% S and 21% In). The polar vibrations' mean frequency, weighted by what each adds and taken over inverse squares, is 222 cm⁻¹. That leaves out those under 119 cm⁻¹, which together add only 0.09.", "The lowest optical vibration's kinetic energy is 86% Ag and 13% S, and the highest one's 84% S."], "on_the_method": {"known_error": "In our tests against measurements, in r²SCAN, electronic permittivities over 5, in transition metals' compounds, were typically 16% too high (12 crystals), and static ones under 20 in those compounds were 13% off (10, mostly measured at room temperature)."}}, "run_times": {"this_property": ["r²SCAN DFPT Γ-point phonons, permittivity and Born charges with their ground state (10 atoms, 160 k-points, further k-points of its own for the field's response): 12 min on 4 vCPUs (Intel Xeon Platinum 8124M)."]}}